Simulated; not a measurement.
{"formula": "SmCuSn", "space_group": "P6_3/mmc", "property": "band gap", "method": {"name": "HSE06, without phonons or spin–orbit coupling", "program": "our DFT code", "known_error": "In our tests HSE06 closed several narrow gaps, of up to 0.3 eV, and an optical one of 0.75 eV. A zero can also be false where the real crystal has a lower symmetry."}, "notes": ["The remaining notes are on the crystal's structure and ground state.", "A real form can lie above another if it is made at high pressure or temperature. DFT can also misrank two forms, as r²SCAN puts rutile above anatase, and hcp Co above bcc.", "Sm is calculated as trivalent, with its 4f electrons held in the core, so their moment and levels are left out. Its PAW file is pslibrary's, regenerated with an added f projector that was set by agreement with VASP.", "The ground state's values with spin–orbit coupling are our DFT code's without it, plus the changes that VASP finds in r²SCAN, since our DFT code can't add it with our PAW files that hold 4f electrons in the core."], "values": {"band_gap_eV": 0.0}, "structure": {"cell": {"a": 4.498, "c": 7.825}, "sites": [["Sm", "2a", 0, 0, 0], ["Cu", "2c", "1/3", "2/3", 0.25], ["Sn", "2d", "1/3", "2/3", 0.75]], "relaxed_in": "r²SCAN", "starting_structure": "a calculated one from the Materials Project"}, "ground_state": {"method": "r²SCAN", "program": "our DFT code", "energy_above_hull_meV_per_atom": 38, "band_gap_eV": 0.0, "band_gap_with_spin_orbit_eV": 0.0, "magnetic_order_without_4f_moments": "none"}, "notes_on_the_results": {"notes": ["The remaining notes are on the crystal's structure and ground state.", "The crystal lies 38 meV per atom above another structure of this formula, one built by analogy with a form of SmAuSn, in space group F-43m."]}, "run_times": {"this_property": ["Our DFT code, HSE06 single point with band energies (6 atoms, 144 k-points, bands at 3 k-points): 71 s on 16 vCPUs (AMD EPYC)."]}}